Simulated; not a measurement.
{"guest": "W", "face": "ε-TaN(10-11)", "about": "W in place of Ta, from the face inwards. That bears on whether it gathers at the face of a growing film of TaN, or is buried in it. The face was cut from the crystal with a = 5.21, c = 2.91 Å, with N outermost.", "method": "Plane-wave PAW DFT in VASP 6.6.1, with its usual datasets at 450 eV. rev-vdW-DF2 made the structures, from the proposals of the learned potential PET-MAD. RPBE, BEEF-vdW and r²SCAN+rVV10 are single points on those, with all lengths scaled to each one's own lattice. The face is an ideal one, in a small cell with no other defect, and energies are electronic unless they say otherwise. The slab is Ta45N45, 11.6 Å thick with its lowest 33 atoms held, in a cell of 0.84 nm² by 25.2 Å. Its k-mesh is 2×2 shifted for structures and 4×4 shifted for energies, which are extrapolated from a Gaussian smearing of 0.2 eV, and have a dipole correction. The slab's runs have no spin, and each state was tested for a magnet from one start in rev-vdW-DF2. Against rev-vdW-DF2's, lengths are +0.8% in RPBE, +0.4% in BEEF-vdW, -0.2% in r²SCAN+rVV10. The guest is counted from solid W, and the atom that it replaces from solid Ta, which needn't be in equilibrium with this compound.", "search": "One Ta atom was replaced in each of 4 of its planes, which belong to 2 unlike sublattices. Energies are compared within each. At each site, PET-MAD relaxed 32 starts up to 1.5 Å off the site, and DFT the lowest one or two that stayed within 2.4 Å of it and left the other atoms on theirs. Any structure in which whole planes of the film had slid was set aside, even if lower, since these values are for the unfaulted film. The guest may be lower between the atoms, on top of the face, or where a neighbour has filled the site, none of which is sought here, and nor is any barrier.", "known_errors": ["Our check against measurements, mostly quoted ones, had only lone atoms in pure metals, with no halogen and only two on a lattice site. It added the interstitials' zero-point energies. For the deepest H's energy against the enthalpy of solution in the bulk, in 14 cases (H), rev-vdW-DF2 was off by a mean 0.11 eV (24% of their mean size), and by 21% in the changes between them, which met our mark. The first figure is 42% in RPBE, 52% in BEEF-vdW and 23% in r²SCAN+rVV10. For the face's state against the deepest, beside the enthalpy of segregation, in 15 cases (C, S, Si and H), rev-vdW-DF2 was off by a mean 0.29 eV (23% of their mean size), and by 56% in the changes between them, which missed our mark. The first figure is 25% in RPBE, 25% in BEEF-vdW and 30% in r²SCAN+rVV10. Those on a lattice site were off by 0.70 eV (50%) and 0.75 eV (79%), against measurements that we had marked beforehand as weak.", "In random samples, the differences between a case's states and tops moved by a mean 0.01 eV (1% of their mean size) and at most 0.10 eV, in 174 cases, with two more k-points each way in rev-vdW-DF2. Lone atoms' formation energies then moved by a mean 0.01 eV (1% of their mean size) and at most 0.14 eV, in 171 cases. The Bader charges' grid wasn't tested.", "Our DFT code, a second code with its own datasets, differed on the energies between states and tops by a mean 0.02 eV (1% of their mean size) and at most 0.14 eV, in 122 cases, and in r²SCAN+rVV10 by a mean 0.02 eV (1% of their mean size) and at most 0.15 eV, in 122 cases. It didn't repeat the formation energies.", "On lattice sites, a larger slab moved those differences in rev-vdW-DF2 by a mean 0.11 eV (13% of their mean size) and at most 0.53 eV, in 18 cases, and the formation energies by a mean 0.09 eV (5% of their mean size) and at most 0.59 eV, in 20 cases.", "Between the atoms, a larger slab moved those differences in rev-vdW-DF2 by a mean 0.08 eV (4% of their mean size) and at most 0.37 eV, in 9 cases, and the formation energies by a mean 0.05 eV (4% of their mean size) and at most 0.20 eV, in 9 cases.", "With three times the starts, on the same potential, 1 of 119 states and 1 of 15 tops were new or over 0.05 eV lower."], "sites": [{"site_under_the_outermost_atoms_Å": 0.6, "sublattice": "A", "the_guest_lies": "in the site", "formation_energy_eV": {"rev-vdW-DF2": 1.53, "RPBE": 1.52, "BEEF-vdW": 1.53, "r²SCAN+rVV10": 1.73, "range": "0.21 eV, 13% of their mean size", "signs": "agree"}, "energy_over_that_at_3.7_Å_eV": {"rev-vdW-DF2": -0.66, "RPBE": -0.67, "BEEF-vdW": -0.68, "r²SCAN+rVV10": -0.66, "range": "0.02 eV, 3% of their mean size", "signs": "agree"}, "in_rev-vdW-DF2": {"move_off_the_site_Å": 0.09, "height_over_the_clean_face's_outermost_atoms_Å": -0.64, "nearest_neighbours_Å": {"N": [1.95, 2.03, 2.13, 2.2], "Ta": [2.82, 2.91, 2.95, 3.13, 3.14]}, "bader_charge_e": 1.17, "largest_move_of_a_film_atom_Å": 0.06, "it_and_its_neighbours_Å": "W 0.00 0.00 -0.64; N 0.12 1.85 -0.03; N -0.76 0.70 -2.39; N 0.92 -1.50 -1.83; N -1.67 -1.42 -0.83; Ta -0.96 -1.39 -2.89; Ta 2.82 -0.46 -1.22; Ta -1.48 2.48 -1.23; Ta 0.93 1.33 -3.31; Ta 1.77 2.58 -0.88"}}, {"site_under_the_outermost_atoms_Å": 0.9, "sublattice": "B", "the_guest_lies": "in the site", "formation_energy_eV": {"rev-vdW-DF2": 1.43, "RPBE": 1.44, "BEEF-vdW": 1.46, "r²SCAN+rVV10": 1.64, "range": "0.21 eV, 14% of their mean size", "signs": "agree"}, "energy_over_that_at_3.3_Å_eV": {"rev-vdW-DF2": 0.01, "RPBE": 0.02, "BEEF-vdW": 0.01, "r²SCAN+rVV10": 0.06, "range": "0.05 eV, of values near zero", "signs": "too near zero to tell"}, "in_rev-vdW-DF2": {"move_off_the_site_Å": 0.07, "height_over_the_clean_face's_outermost_atoms_Å": -0.95, "nearest_neighbours_Å": {"N": [1.94, 1.99, 2.04], "Ta": [2.76, 3.14, 3.19, 3.26, 3.3, 3.32]}, "bader_charge_e": 1.08, "largest_move_of_a_film_atom_Å": 0.08, "it_and_its_neighbours_Å": "W 0.00 0.00 -0.95; N -1.61 -0.60 -0.05; N 1.72 -1.00 -0.85; N 0.04 1.85 -1.82; Ta -0.82 -1.19 -3.30; Ta -1.81 -2.54 -0.56; Ta 1.06 -2.99 -1.22; Ta -3.25 -0.03 -1.23; Ta 2.47 -0.98 -2.90; Ta 1.04 1.54 -3.70"}}, {"site_under_the_outermost_atoms_Å": 3.3, "sublattice": "B", "the_guest_lies": "in the site", "formation_energy_eV": {"rev-vdW-DF2": 1.43, "RPBE": 1.42, "BEEF-vdW": 1.45, "r²SCAN+rVV10": 1.58, "range": "0.16 eV, 11% of their mean size", "signs": "agree"}, "in_rev-vdW-DF2": {"move_off_the_site_Å": 0.01, "height_over_the_clean_face's_outermost_atoms_Å": -3.32, "nearest_neighbours_Å": {"N": [2.02, 2.02, 2.02], "Ta": [2.81, 2.89, 3.19]}, "bader_charge_e": 0.83, "largest_move_of_a_film_atom_Å": 0.04, "it_and_its_neighbours_Å": "W 0.00 0.00 -3.32; N 1.66 -1.14 -3.31; N -1.68 -0.62 -2.38; N 0.00 1.80 -4.25; Ta 0.82 1.22 -0.92; Ta -0.90 -1.29 -5.75; Ta -0.97 -1.33 -0.58"}}, {"site_under_the_outermost_atoms_Å": 3.7, "sublattice": "A", "the_guest_lies": "in the site", "formation_energy_eV": {"rev-vdW-DF2": 2.19, "RPBE": 2.19, "BEEF-vdW": 2.21, "r²SCAN+rVV10": 2.39, "range": "0.20 eV, 9% of their mean size", "signs": "agree"}, "in_rev-vdW-DF2": {"move_off_the_site_Å": 0.01, "height_over_the_clean_face's_outermost_atoms_Å": -3.71, "nearest_neighbours_Å": {"N": [2.12, 2.13, 2.14, 2.15, 2.16, 2.16], "Ta": [2.93, 2.97, 3.0, 3.0, 3.01]}, "bader_charge_e": 1.55, "largest_move_of_a_film_atom_Å": 0.04, "it_and_its_neighbours_Å": "W 0.00 0.00 -3.71; N -0.98 0.32 -1.85; N 1.62 -0.43 -2.38; N 0.69 1.98 -3.32; N -1.85 -0.93 -4.26; N -0.20 0.70 -5.73; N 0.74 -1.71 -4.79; Ta -0.89 -1.31 -6.17; Ta 0.91 1.36 -1.23; Ta 1.43 -2.52 -2.90; Ta -2.86 0.42 -2.89; Ta 1.43 2.08 -5.34"}}], "run_times": ["rev-vdW-DF2 single points on a crystal at several volumes in VASP, 3 runs (1 to 6 atoms): 398 to 472 s each on 16 vCPUs (AMD EPYC).", "RPBE single points on a crystal at several volumes in VASP, 3 runs (1 to 6 atoms): 21 to 100 s each on 16 vCPUs (AMD EPYC).", "BEEF-vdW single points on a crystal at several volumes in VASP, 3 runs (1 to 6 atoms): 228 to 478 s each on 16 vCPUs (AMD EPYC, Intel Xeon).", "r²SCAN+rVV10 single points on a crystal at several volumes in VASP, 3 runs (1 to 6 atoms): 94 to 345 s each on 16 vCPUs (AMD EPYC, Intel Xeon).", "a search with the learned potential PET-MAD, 5 runs (90 atoms): 75 to 94 s each on 16 vCPUs (AMD EPYC, Intel Xeon).", "rev-vdW-DF2 relaxation of a slab in VASP, with the learned potential PET-MAD choosing the steps, 7 runs (90 atoms): 545 to 1,143 s each on 16 vCPUs (AMD EPYC, Intel Xeon).", "rev-vdW-DF2 single point on a slab in VASP, with Bader's charges by critic2, 5 runs (90 atoms): 1,034 to 1,184 s each on 16 vCPUs (AMD EPYC, Intel Xeon).", "RPBE, BEEF-vdW and r²SCAN+rVV10 single points on a slab in VASP, 5 runs (90 atoms): 3,624 to 5,099 s each on 16 vCPUs (AMD EPYC, Intel Xeon).", "rev-vdW-DF2 test for spin in VASP, 5 runs (90 atoms): 1,275 to 2,077 s each on 16 vCPUs (AMD EPYC, Intel Xeon)."]}